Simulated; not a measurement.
{"material": "Al(111) on NaCl(001) (rock salt structure)", "family": "metal films on oxides and halides", "design": {"metal": "Al(111)", "substrate": "NaCl(001)"}, "interface": "Al(111) on NaCl(001) (rock salt structure)", "metal_structure": "fcc", "model": "A clean film on a clean face, at 0 K. It is strained to a common cell with at least six of its atoms to a layer, and never to a smaller one or a multiple of that, even where the two lattices match, so it usually meets the face at many different sites. The work of adhesion is the work to part them, or twice the metal's surface energy if that is less. The contact angle follows from it by the Young–Dupré equation.", "method": "r²SCAN+rVV10 with PAW, in the DFT code. The learned potential PET-MAD searched for the face's reconstruction and the film's placing, and DFT relaxed the lowest that it found, with the ceramic's lower half held and the film's outer layers rigid. There is no dipole correction. Each material's crystal, the ceramic's surface energy and the metal's were calculated once beforehand, and aren't among this design's timed runs. The crystals are from the DFT code, and a surface energy whose method isn't given above is from the DFT code.", "check_against_measurements": {"summary": "The work of adhesion was compared with published wetting, mostly read at second hand (Harding 1970, Ogino 1973, Li 1992, Gladkikh 2015, and others). Nearly all is of liquid drops, whose works were divided by 0.78, the median ratio of the liquids' measured tensions to the calculated surface energies. On 46 pairs, changes were 0.73 J/m² off, against 0.84 for predicting none, but changes of substrate alone were no better than predicting none, and Fe, Co and Ni on silica came out about 1 J/m² too low. So the least change is supported only for a change of metal. A single contact angle, fitted to all pairs, does better, at 0.60. Pairs that reacted in the laboratory were left out, though some are allowed here, such as Ti on MgO. The angle was not scored, and the height and the barrier are unchecked. Three pairs that were found later, on Y₂O₃ and BaTiO₃, were missed by 0.4 to 0.6 J/m², and leave those figures nearly as they are. Only 16 of the listed crystals were compared, so the rest are unchecked, as are films of Sb, Bi and compounds.", "properties": {"work of adhesion": {"bar": "missed, with an error in a change of 0.73 J/m² where at most 0.45 was allowed, and 73% of signs right where 80% were needed", "least_change_taken_as_resolved": "0.8 J/m²"}}, "failed": {"a work of adhesion's change between two substrates": "an error in a change of 0.68 J/m², against a bar of 0.45 and 0.60 for predicting no change"}}, "work_of_adhesion_J_per_m2": 0.25, "work_to_part_J_per_m2": 0.25, "work_to_part_before_sides_relax_J_per_m2": 0.26, "work_to_part_by_PET_MAD_J_per_m2": 0.09, "given_back_as_sides_relax_J_per_m2": {"film": 0.0, "ceramic": 0.0}, "contact_angle_degrees": 139, "metal_surface_energy_J_per_m2": 1.03, "ceramic_surface_energy_mean_of_both_faces_J_per_m2": 0.27, "first_layer_above_highest_ceramic_atom_angstrom": 3.45, "first_layer_to_nearest_ceramic_atom": {"Al–Na": {"least_angstrom": 3.56, "mean_angstrom": 3.87, "film_atoms": 16, "film_atoms_near_the_least": 10, "near_means_within_angstrom": 0.35}, "Al–Cl": {"least_angstrom": 3.39, "mean_angstrom": 3.83, "film_atoms": 16, "film_atoms_near_the_least": 4, "near_means_within_angstrom": 0.35}}, "in_the_top_angstrom_of_a_cell_of_the_bare_face": "1 Cl and 1 Na", "area_angstrom2": 108.5, "film_principal_strains": [-0.003, -0.0132], "angle_as_laid_between_film_shortest_in_plane_bond_and_face_shortest_repeat_degrees": 15.3, "k_mesh": [5, 2, 1], "electron_barrier_with_HSE06_edges_eV": 2.88, "ceramic_HSE06_gap_on_its_mesh_eV": 6.65, "barrier_range_over_the_middle_atoms_eV": 0.08, "barrier_definition": "The bulk's HSE06 conduction edge, lined up on the electrostatic potential at the slab's middle atoms, less the slab's r²SCAN+rVV10 Fermi level. The range is the span of those atoms' line-ups. That span is between single sites of a thin, relaxed slab, and isn't the mean's error. In 173 test designs the innermost atoms alone moved the mean by at most about 0.25 eV.", "structure_relaxed_by_PET_MAD": {"cell_angstrom": [[3.937, 3.937, 0.0], [-15.746, 11.81, 0.0], [0.0, 0.0, 27.137]], "elements": ["Na", "Na", "Na", "Na", "Na", "Na", "Na", "Cl", "Cl", "Cl", "Cl", "Cl", "Cl", "Cl", "Na", "Na", "Na", "Na", "Na", "Na", "Na", "Cl", "Cl", "Cl", "Cl", "Cl", "Cl", "Cl", "Na", "Na", "Na", "Na", "Na", "Na", "Na", "Cl", "Cl", "Cl", "Cl", "Cl", "Cl", "Cl", "Al", "Al", "Al", "Al", "Al", "Al", "Al", "Al", "Al", "Al", "Al", "Al", "Al", "Al", "Al", "Al", "Al", "Al", "Al", "Al", "Al", "Al", "Al", "Al", "Al", "Al", "Al", "Al", "Al", "Al", "Al", "Al", "Al", "Al", "Al", "Al", "Al", "Al", "Al", "Al", "Al", "Al", "Al", "Al", "Al", "Al", "Al", "Al", "Al", "Al", "Al", "Al", "Al", "Al", "Al", "Al", "Al", "Al", "Al", "Al", "Al", "Al", "Al", "Al"], "positions_angstrom": [[-9.84, 13.779, 5.595], [-5.903, 9.842, 5.595], [-9.84, 9.842, 5.595], [-1.966, 5.905, 5.595], [-5.903, 5.905, 5.595], [-13.776, 13.779, 5.595], [-1.966, 1.969, 5.595], [-11.808, 11.81, 5.5], [-7.872, 7.873, 5.5], [-7.872, 11.81, 5.5], [-3.935, 3.937, 5.5], [-3.935, 7.873, 5.5], [-15.745, 11.81, 5.5], [0.001, 3.937, 5.5], [-11.81, 11.81, 8.342], [-7.873, 7.873, 8.342], [-7.873, 11.81, 8.342], [-3.937, 3.937, 8.342], [-3.937, 7.873, 8.342], [0.0, 0.0, 8.342], [-0.0, 3.937, 8.342], [-9.842, 13.778, 8.342], [-5.905, 9.842, 8.342], [-9.842, 9.842, 8.342], [-1.968, 5.905, 8.342], [-5.905, 5.905, 8.342], [1.968, 1.968, 8.342], [-1.968, 1.968, 8.342], [-9.827, 13.76, 11.102], [-5.918, 9.85, 11.114], [-9.824, 9.821, 11.114], [-2.05, 5.984, 11.144], [-5.918, 5.914, 11.116], [-13.703, 13.701, 11.163], [-1.974, 1.971, 11.157], [-11.801, 11.8, 11.169], [-7.87, 7.868, 11.151], [-7.868, 11.804, 11.164], [-3.919, 3.918, 11.112], [-3.946, 7.881, 11.165], [-15.773, 11.836, 11.124], [-0.017, 3.957, 11.57], [-13.844, 17.801, 14.73], [-11.865, 19.756, 14.128], [-14.546, 20.493, 14.686], [-17.266, 21.227, 14.73], [-12.593, 22.444, 14.684], [-15.306, 23.203, 14.614], [-18.017, 23.945, 14.694], [-20.734, 24.695, 14.691], [-23.439, 25.428, 14.71], [-19.983, 21.978, 14.696], [-18.751, 26.649, 14.673], [-21.467, 27.402, 14.708], [-24.176, 28.139, 14.648], [-11.141, 17.087, 14.695], [-22.217, 30.116, 14.736], [-9.192, 19.039, 14.694], [-12.697, 16.662, 17.007], [-10.74, 18.642, 16.99], [-13.414, 19.372, 17.001], [-16.131, 20.098, 17.026], [-11.47, 21.317, 17.003], [-14.167, 22.071, 16.989], [-16.865, 22.81, 17.015], [-19.581, 23.547, 17.021], [-22.288, 24.285, 17.022], [-14.907, 24.768, 17.016], [-17.614, 25.517, 17.015], [-20.318, 26.254, 17.022], [-23.03, 26.996, 17.018], [-25.731, 27.738, 17.023], [-21.06, 28.963, 17.033], [-23.773, 29.697, 17.022], [-11.556, 15.516, 19.334], [-9.588, 17.485, 19.334], [-12.294, 18.223, 19.334], [-15.001, 18.961, 19.334], [-10.326, 20.191, 19.334], [-13.032, 20.929, 19.334], [-15.739, 21.667, 19.334], [-18.445, 22.405, 19.334], [-21.152, 23.144, 19.334], [-13.771, 23.636, 19.334], [-16.477, 24.374, 19.334], [-19.183, 25.112, 19.334], [-21.89, 25.85, 19.334], [-24.596, 26.588, 19.334], [-19.922, 27.818, 19.334], [-22.628, 28.556, 19.334], [-13.853, 17.813, 21.637], [-11.884, 19.781, 21.637], [-14.591, 20.519, 21.637], [-17.297, 21.257, 21.637], [-12.622, 22.487, 21.637], [-15.329, 23.226, 21.637], [-18.035, 23.964, 21.637], [-20.742, 24.702, 21.637], [-23.448, 25.44, 21.637], [-20.004, 21.995, 21.637], [-18.773, 26.67, 21.637], [-21.48, 27.408, 21.637], [-24.186, 28.146, 21.637], [-11.146, 17.075, 21.637], [-22.218, 30.114, 21.637], [-9.178, 19.043, 21.637]]}, "structure_relaxed_by_DFT": {"cell_angstrom": [[3.937, 3.937, 0.0], [-15.746, 11.81, 0.0], [0.0, 0.0, 27.137]], "elements": ["Na", "Na", "Na", "Na", "Na", "Na", "Na", "Cl", "Cl", "Cl", "Cl", "Cl", "Cl", "Cl", "Na", "Na", "Na", "Na", "Na", "Na", "Na", "Cl", "Cl", "Cl", "Cl", "Cl", "Cl", "Cl", "Na", "Na", "Na", "Na", "Na", "Na", "Na", "Cl", "Cl", "Cl", "Cl", "Cl", "Cl", "Cl", "Al", "Al", "Al", "Al", "Al", "Al", "Al", "Al", "Al", "Al", "Al", "Al", "Al", "Al", "Al", "Al", "Al", "Al", "Al", "Al", "Al", "Al", "Al", "Al", "Al", "Al", "Al", "Al", "Al", "Al", "Al", "Al", "Al", "Al", "Al", "Al", "Al", "Al", "Al", "Al", "Al", "Al", "Al", "Al", "Al", "Al", "Al", "Al", "Al", "Al", "Al", "Al", "Al", "Al", "Al", "Al", "Al", "Al", "Al", "Al", "Al", "Al", "Al", "Al"], "positions_angstrom": [[-9.84, 13.779, 5.595], [-5.903, 9.842, 5.595], [-9.84, 9.842, 5.595], [-1.966, 5.905, 5.595], [-5.903, 5.905, 5.595], [-13.776, 13.779, 5.595], [-1.966, 1.969, 5.595], [-11.808, 11.81, 5.5], [-7.872, 7.873, 5.5], [-7.872, 11.81, 5.5], [-3.935, 3.937, 5.5], [-3.935, 7.873, 5.5], [-15.745, 11.81, 5.5], [0.001, 3.937, 5.5], [-11.81, 11.81, 8.342], [-7.873, 7.873, 8.342], [-7.873, 11.81, 8.342], [-3.937, 3.937, 8.342], [-3.937, 7.873, 8.342], [0.0, 0.0, 8.342], [0.0, 3.937, 8.342], [-9.842, 13.778, 8.342], [-5.905, 9.842, 8.342], [-9.842, 9.842, 8.342], [-1.968, 5.905, 8.342], [-5.905, 5.905, 8.342], [1.968, 1.968, 8.342], [-1.968, 1.968, 8.342], [-9.839, 13.776, 11.097], [-5.905, 9.842, 11.099], [-9.842, 9.843, 11.099], [-1.969, 5.906, 11.1], [-5.908, 5.908, 11.095], [-13.776, 13.777, 11.1], [-1.968, 1.968, 11.094], [-11.815, 11.815, 11.145], [-7.873, 7.873, 11.128], [-7.871, 11.808, 11.131], [-3.936, 3.936, 11.128], [-3.931, 7.868, 11.152], [-15.749, 11.813, 11.128], [-0.001, 3.938, 11.169], [-13.833, 17.802, 14.654], [-11.866, 19.772, 14.561], [-14.57, 20.511, 14.624], [-17.277, 21.246, 14.648], [-12.606, 22.477, 14.621], [-15.312, 23.218, 14.584], [-18.015, 23.957, 14.628], [-20.722, 24.691, 14.628], [-23.43, 25.429, 14.63], [-19.988, 21.985, 14.628], [-18.756, 26.662, 14.624], [-21.459, 27.4, 14.629], [-24.166, 28.135, 14.592], [-11.126, 17.065, 14.625], [-22.2, 30.106, 14.648], [-9.159, 19.033, 14.622], [-12.688, 16.651, 16.977], [-10.73, 18.63, 16.96], [-13.425, 19.366, 16.968], [-16.132, 20.095, 16.978], [-11.466, 21.325, 16.967], [-14.172, 22.072, 16.96], [-16.871, 22.808, 16.97], [-19.58, 23.542, 16.976], [-22.287, 24.283, 16.973], [-14.908, 24.771, 16.97], [-17.614, 25.514, 16.968], [-20.32, 26.25, 16.972], [-23.029, 26.992, 16.969], [-25.729, 27.731, 16.971], [-21.056, 28.956, 16.975], [-23.768, 29.693, 16.97], [-11.552, 15.502, 19.282], [-9.583, 17.471, 19.282], [-12.29, 18.209, 19.282], [-14.996, 18.947, 19.282], [-10.322, 20.177, 19.282], [-13.028, 20.915, 19.282], [-15.734, 21.653, 19.282], [-18.441, 22.392, 19.282], [-21.147, 23.13, 19.282], [-13.766, 23.622, 19.282], [-16.472, 24.36, 19.282], [-19.179, 25.098, 19.282], [-21.885, 25.836, 19.282], [-24.592, 26.574, 19.282], [-19.917, 27.804, 19.282], [-22.623, 28.542, 19.282], [-13.848, 17.799, 21.585], [-11.88, 19.767, 21.585], [-14.586, 20.505, 21.585], [-17.293, 21.243, 21.585], [-12.618, 22.474, 21.585], [-15.324, 23.212, 21.585], [-18.031, 23.95, 21.585], [-20.737, 24.688, 21.585], [-23.444, 25.426, 21.585], [-19.999, 21.981, 21.585], [-18.769, 26.656, 21.585], [-21.475, 27.394, 21.585], [-24.182, 28.132, 21.585], [-11.142, 17.061, 21.585], [-22.213, 30.101, 21.585], [-9.173, 19.029, 21.585]]}, "run_times": ["search of a film's placings with PET-MAD (106 atoms): 90 s on 16 vCPUs (AMD EPYC).", "r²SCAN+rVV10 relaxation of a slab, 5 runs (42 to 106 atoms): 24 to 200 s each on 16 vCPUs (AMD EPYC).", "r²SCAN+rVV10 relaxation of a joined cell (106 atoms): 150 s on 16 vCPUs (Intel Xeon).", "r²SCAN+rVV10 relaxation of a bare slab, 2 runs (42 atoms): 27 to 99 s each on 16 vCPUs (Intel Xeon).", "r²SCAN+rVV10 relaxation of a bare film in the DFT code, 2 runs (64 atoms): 60 to 104 s each on 16 vCPUs (AMD EPYC, Intel Xeon).", "r²SCAN+rVV10 single point of a crystal (2 atoms): 5 s on 16 vCPUs (Intel Xeon).", "HSE06 single point of a crystal (2 atoms): 12 s on 16 vCPUs (Intel Xeon).", "r²SCAN+rVV10 single point of a joined cell (106 atoms): 66 s on 16 vCPUs (Intel Xeon)."]}